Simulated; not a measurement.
{"formula": "Zr5GeBi3", "space_group": "P6_3/mcm", "property": "relaxed structure and formation energy", "method": {"name": "r²SCAN", "program": "dft", "known_error": "On compounds other than oxides and halides in our tests, it missed measured formation enthalpies by 0.06 eV per atom and volumes by 1.6% on average. Its competing phases and elements may have used any of our builds. Put on one zero, their energies agreed within 0.13 meV per atom in nine of ten, but about one magnetic run in fifty ended in another state."}, "notes": ["A learned potential took the relaxation's first steps, and DFT finished it. No distortion of lower symmetry was looked for, except any that an order of spins or orbitals brings, so the crystal may be unstable against one.", "The hull is built from a list of measured and predicted phases of these elements, in the same method. Most of those were relaxed by a learned potential and then loosely by DFT, which in a few left the potential's cell as it was.", "In our tests the cohesive energies of 22 transition metals missed by 0.4 eV per atom on average, and a compound carries its elements' errors in proportion.", "Without spin–orbit coupling, which lowers free atoms of Tl, Pb, Bi and Po, the cohesive energy is too high.", "The states at the Fermi level are averaged over about 0.1 eV.", "A label such as Zr1 counts that element's sites, in the structure's order.", "The formation energy is relative to ω-Zr (lower in r²SCAN than its usual form), diamond Ge and rhombohedral Bi.", "Our list of phases has no other structure of this formula, so none was compared."], "values": {"formation_energy_eV_per_atom": -0.607, "energy_above_hull_meV_per_atom": 0, "cohesive_energy_eV_per_atom": 4.96, "band_gap_eV": 0.0, "states_at_fermi_level_per_eV_per_atom": 0.53, "unenhanced_sommerfeld_coefficient_mJ_per_K2_per_mol_of_atoms": 1.24, "density_g_per_cm3": 9.54, "volume_Å3_per_atom": 22.35, "magnetic_order": "none", "formation_energy_with_spin_orbit_eV_per_atom": -0.573, "band_gap_with_spin_orbit_eV": 0.0, "states_at_fermi_level_with_spin_orbit_per_eV_per_atom": 0.56, "dimensions_of_bonding": 3, "is_polar": false, "nearest_neighbours_Å": {"Zr–Ge": 2.74, "Zr–Zr": 2.98, "Zr–Bi": 3.05}, "neighbours": {"Zr1": "8 Zr (2 at 2.98 and 6 at 3.63 Å) and 6 Bi at 3.10 Å", "Zr2": "2 Ge at 2.74 Å (66° apart), 5 Bi (1 at 3.05, 2 at 3.06 and 2 at 3.21 Å) and 8 Zr (4 at 3.63 and 4 at 3.76 Å)", "Ge": "6 Zr at 2.74 Å and 2 Ge at 2.98 Å", "Bi": "9 Zr at 3.05 to 3.21 Å and 2 Bi at 3.52 Å"}, "shortest_distances_of_other_pairs_Å": {"Ge–Bi": 3.78}, "lowest_mixture_of_other_formulas": [{"formula": "Zr5Ge2Bi2", "space_group": "Cmce", "share_of_atoms": 0.4, "formation_energy_eV_per_atom": -0.717, "structure_is_from": "Alexandria"}, {"formula": "Zr10GeBi6", "space_group": "P-31m", "share_of_atoms": 0.378, "formation_energy_eV_per_atom": -0.554, "structure_is_by_analogy": true}, {"formula": "ZrBi", "space_group": "Cmcm", "share_of_atoms": 0.222, "formation_energy_eV_per_atom": -0.477, "structure_is_from": "the Materials Project"}], "energy_above_that_mixture_meV_per_atom": -5}, "structure": {"cell": {"a": 8.829, "c": 5.959}, "sites": [["Zr", "4d", "1/3", "2/3", 0], ["Zr", "6g", 0.2601, 0, 0.25], ["Ge", "2b", 0, 0, 0], ["Bi", "6g", 0.6061, 0, 0.25]], "relaxed_in": "r²SCAN", "before_relaxation": {"source": "a guess, made by putting other elements into another crystal's structure, and relaxing or resizing it with learned potentials", "space_group": "P6_3/mcm", "cell": {"a": 8.858, "c": 5.956}, "sites": [["Zr", "4d", "1/3", "2/3", 0], ["Zr", "6g", 0.2598, 0, 0.25], ["Ge", "2b", 0, 0, 0], ["Bi", "6g", 0.6079, 0, 0.25]]}}, "notes_on_the_results": {"notes": ["The values with spin–orbit coupling rest on a further run, with no atom moved. All the others leave it out. In our tests on four compounds of Pb, formation energies lay 0.12 eV per atom below measured enthalpies on average without the coupling, and 0.03 below with it. The coupling's change in the states at the Fermi level is only rough, above all near a band's edge, since its tetrahedra aren't corrected for the bands' curvature.", "The relaxed crystal is itself among the listed phases, one built by analogy with a form of Zr₅GeSb₃.", "No lower state came from starting with parallel or opposed spins."]}, "run_times": {"relaxation_and_ground_state": ["The learned potential PET-MAD, first guess at the structure, which DFT may not use (18 atoms): 12 s on 4 vCPUs (AMD EPYC).", "r²SCAN single point, 6 runs (18 atoms): from 14 s (96 k-points, light settings) to 38 s (96 k-points, spin-polarised, light settings) on 4 vCPUs, summing to 2.6 min.", "r²SCAN single point, 5 runs: from 13 s (18 atoms, 96 k-points, spin-polarised, light settings) to 29 s (36 atoms, 48 k-points, spin-polarised, light settings) on 16 vCPUs (AMD EPYC), summing to 97 s.", "r²SCAN relaxation (18 atoms, 175 k-points, 5 steps): 19 s on 16 vCPUs (Intel Xeon).", "r²SCAN single point with band energies (18 atoms, 175 k-points, bands at 78 k-points): 17 s on 16 vCPUs (AMD EPYC).", "r²SCAN single point with density of states (18 atoms, 80 k-points, 640-point k-mesh for the density of states): 12 s on 16 vCPUs (AMD EPYC).", "r²SCAN+SOC single point with density of states (18 atoms, 80 k-points, 640-point k-mesh for the density of states): 41 s on 16 vCPUs (AMD EPYC).", "Together these used 61 vCPU-minutes."]}}